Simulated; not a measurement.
{"formula": "CsZnCrSe3", "space_group": "P2_1/m", "property": "magnetic ground state among collinear orders", "method": {"name": "r²SCAN+rVV10", "program": "dft", "known_error": "On insulators without a U in our tests, it told rightly whether a magnet has a net moment or is an antiferromagnet in 124 of 135, missed measured ordered moments by 0.4 μB on average, and gave an order to 9 of 22 that really have none. Its competing phases and elements may have used any of our builds. Put on one zero, their energies agreed within 0.13 meV per atom in nine of ten, but about one magnetic run in fifty ended in another state."}, "notes": ["The moments are spins alone, and a site's is that within a sphere whose radius is about 0.4 of its atom's shortest bond.", "A label such as Se1 counts that element's sites, in the structure's order.", "Without a U, the gap in r²SCAN+rVV10 of a compound with moments on an open d shell can be several times too narrow."], "caution": "Some of these results are doubtful; see the notes after them.", "structure": {"cell": {"a": 9, "b": 3.885, "c": 10.024, "beta": 114.5}, "sites": [["Cs", "2e", 0.2326, 0.25, 0.2545], ["Zn", "2e", 0.0817, 0.25, 0.6122], ["Cr", "2e", 0.6672, 0.25, 0.1362], ["Se", "2e", 0.1381, 0.25, 0.8658], ["Se", "2e", 0.5181, 0.25, 0.8648], ["Se", "2e", 0.7797, 0.25, 0.4372]], "relaxed_in": "r²SCAN+rVV10", "starting_structure": "a calculated one from the Open Quantum Materials Database"}, "values": {"magnetic_order": "ferromagnetic", "kind_of_order_is_decided_in_this_method": false, "net_moment_μB_per_formula_unit": 3.0, "magnetisation_T": 0.22, "site_moments_μB": {"Cr": 2.95, "Se1": -0.05, "Se2": -0.14}, "list_of_orders": [{"order": "parallel spins", "energy_meV_per_magnetic_atom": 0}, {"order": "spins opposed in none of the Cr–Cr pairs at 3.67 Å, none at 7.52 Å and all at 7.79 Å", "energy_meV_per_magnetic_atom": 0.3}, {"order": "spins opposed in none of the Cr–Cr pairs at 3.67 Å, all at 7.52 Å and none at 7.79 Å", "energy_meV_per_magnetic_atom": 0.3}, {"order": "spins opposed in none of the Cr–Cr pairs at 3.67 Å, all at 7.52 Å and all at 7.79 Å", "energy_meV_per_magnetic_atom": 0.4}, {"order": "spins opposed in all of the Cr–Cr pairs at 3.67 Å, none at 7.52 Å and none at 7.79 Å", "energy_meV_per_magnetic_atom": 42}]}, "ground_state": {"method": "r²SCAN+rVV10", "program": "dft", "energy_above_hull_meV_per_atom": 36}, "notes_on_the_results": {"notes": ["By their coarse meshes of k-points, the list's energies can be several meV off.", "The magnetic order is undecided, since the lowest states are too close to rank with confidence. One of them has opposed spins and no net moment, and the values are for another.", "This is the lowest state found from 11 collinear starts. The list's distances and energies, per Cr, are from rougher runs with fewer k-points, on the structure relaxed from parallel spins. With the full k-points, and relaxed only where that promised a gain, the best other state lies 0.3 meV per Cr higher. The gap depends on the order: in r²SCAN+rVV10 and on the same k-points, another state, with opposed spins and no net moment, has a gap that is 0.10 eV wider. In the rougher runs, an opposed order at +0.4 meV per Cr has a gap in r²SCAN+rVV10 that is 0.28 eV wider than parallel spins'. The list leaves out further states, from +21 up."]}}